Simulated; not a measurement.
{"formula": "Cs2V2O(PO4)2", "space_group": "P-1", "property": "refractive index and optical absorption", "method": {"name": "r²SCAN+U by independent particles, moved to HSE06's gap, without excitons, local fields, phonons or spin–orbit coupling", "program": "dft", "known_error": "We have no test on magnets, and in our tests on 54 other crystals with direct gaps over 1.2 eV, it missed the refractive index measured below the gap by 3% on average."}, "notes": ["In a magnet one shift for all transitions is crude, and those within an ion's own shell, which colour many such crystals, are missing.", "The onsets share the error of HSE06's gap. In our tests on seven magnetic oxides of Ti or V, HSE06's gap was 0.9 to 2.2 eV wider than the measured one.", "Coordinates of k are in the reciprocal axes of the conventional cell.", "The remaining notes are on the crystal's structure and ground state.", "In our tests on oxides, the gap in r²SCAN with a U missed measured ones by 0.5 eV on average, and was about as often too wide as too narrow.", "r²SCAN+U can choose the wrong magnetic order, or give one to a crystal that really has none."], "structure": {"cell": {"a": 4.945, "b": 7.301, "c": 8.194, "alpha": 96.37, "beta": 106.43, "gamma": 108.22}, "sites": [["Cs", "2i", 0.2176, 0.7992, 0.6447], ["V", "2i", 0.1623, 0.2492, 0.9729], ["P", "2i", 0.3799, 0.6497, 0.2362], ["O", "1a", 0, 0, 0], ["O", "2i", 0.0735, 0.6789, 0.2193], ["O", "2i", 0.309, 0.4226, 0.1991], ["O", "2i", 0.3929, 0.2454, 0.5878], ["O", "2i", 0.4734, 0.7279, 0.0826]], "relaxed_in": "r²SCAN+U (U = 1 eV on V)", "starting_structure": "a calculated one from the Open Quantum Materials Database"}, "values": {"refractive_index_at_long_wavelengths": 1.66, "electronic_permittivity": 2.75, "refractive_index_at_589_nm": 1.68, "refractive_index_at_589_nm_by_polarisation": {"at 35° from a": 1.64, "at 51° from c": 1.67, "at 24° from b": 1.74}, "birefringence_at_long_wavelengths": 0.081, "birefringence_at_589_nm": 0.095, "abbe_number": 37, "onset_of_direct_absorption_at_1_per_μm_eV": 3.91, "onset_above_band_gap_eV": 0.09, "onset_of_direct_absorption_at_10_per_μm_eV": 5.79, "direct_absorption_at_589_nm_per_μm": 0, "efficiency_of_an_ideal_solar_cell_0.5_μm_thick_by_direct_absorption_percent": 0.1}, "ground_state": {"method": "r²SCAN+U", "program": "dft", "energy_above_hull_meV_per_atom": 52, "magnetic_order": "antiferromagnetic"}, "notes_on_the_results": {"notes": ["Every transition is moved up by 1.45 eV, which makes the least direct gap 3.83 eV, as in HSE06. That is also its band gap, to within 0.02 eV.", "The transition across r²SCAN+U's least direct gap, at the zone-boundary point k = (0.5, −0.5, 0), is forbidden or nearly so: its Kane energy 2|p|²/m is under 0.01 eV. No transition at that point up to 3.0 eV higher has a mean Kane energy of 1 eV.", "Some polarisation reaches 1 per μm at 3.88 eV, and at 4.10 eV all of them do, a spread of 0.22 eV. The first polarisation lies at 16° from b and the last at 37° from c, 83° apart.", "Up to 11 eV, the mean ε₂, smoothed by 0.1 eV, has 5 peaks, of which the lowest in energy and the most prominent are 0.67 at 4.4 eV, 1.4 at 6.4 eV, 1.8 at 7.9 eV and 2.6 at 9.1 eV.", "The mean indices, the absorption, its onsets and the efficiency are from n and k averaged over the three principal polarisations, whose permittivities are the eigenvalues of the complex tensor. The electronic permittivity is the mean of those eigenvalues in the static limit, and so needn't be the mean index squared."]}, "run_times": {"this_property": ["HSE06 single point with band energies (15 atoms, 32 k-points, bands at 4 k-points, spin-polarised): 84 s on 16 vCPUs (Intel Xeon).", "r²SCAN+U single point with independent-particle optics (15 atoms, 168 k-points, 84-point k-mesh for the optics, 117 bands, k·p interpolation between the k-points, spin-polarised): 50 s on 16 vCPUs (AMD EPYC).", "r²SCAN+U single point with independent-particle optics (15 atoms, 168 k-points, 1 k-point for the optics, 34 empty bands, spin-polarised): 82 s on 16 vCPUs (AMD EPYC).", "Together these used 58 vCPU-minutes."]}}